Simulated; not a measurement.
{"formula": "K2NiPuO6", "space_group": "I4/mmm", "property": "magnetic ground state among collinear orders", "method": {"name": "r²SCAN+U (U = 2.4 eV on Ni)", "program": "dft", "known_error": "On oxides and halides with a U in our tests, it told rightly whether a magnet has a net moment or is an antiferromagnet in 158 of 184, missed measured ordered moments by 0.3 μB on average, and gave an order to 10 of 11 that really have none."}, "notes": ["The moments are spins alone, and a site's is that within a sphere whose radius is about 0.4 of its atom's shortest bond.", "A label such as O2 counts that element's sites, in the structure's order.", "The values with spin–orbit coupling rest on a further run, with no atom moved and the spins started along c. All the others leave it out. A small change in an actinide's spin doesn't show that the coupling matters little.", "A partly filled 5f shell has several states in r²SCAN, and a calculation can end in one that is up to 0.1 eV per atom above the lowest, with another gap and another ranking of the magnetic orders. An order of the 5f electrons can distort a crystal far more here than it really does: in our tests it strained a cubic one by 3.5%.", "The moments on plutonium are the spins alone, without the orbital moment, which opposes the spin and is usually as large or larger. The real moments on plutonium, and their order, may be quite different, or they may vanish.", "r²SCAN puts the filled 5f levels of plutonium too high and the empty ones too low, so the real gap may be much wider than r²SCAN's, as it was by 1.5 to 2 eV in our tests of three dioxides.", "The ground state's two gaps alone don't show whether spin–orbit coupling has inverted the bands."], "caution": "Some of these results are doubtful; see the notes after them.", "structure": {"cell": {"a": 5.583, "c": 8.287}, "sites": [["K", "4d", 0, 0.5, 0.25], ["Ni", "2a", 0, 0, 0], ["Pu", "2b", 0, 0, 0.5], ["O", "4e", 0, 0, 0.2703], ["O", "8h", 0.2406, 0.2406, 0]], "relaxed_in": "r²SCAN+U (U = 2.4 eV on Ni)", "starting_structure": "a calculated one from the Alexandria database"}, "values": {"magnetic_order": "ferromagnetic", "kind_of_order_is_decided_in_this_method": true, "net_moment_μB_per_formula_unit": 2.0, "magnetisation_T": 0.18, "site_moments_μB": {"Ni": 1.11, "Pu": 1.2, "O2": -0.13, "O1": -0.07}, "with_spin_orbit": {"sizes_of_spin_moments_μB": {"Ni": 1.16, "Pu": 1.12}, "net_spin_moment_μB_per_formula_unit": 2.01}, "without_it_on_the_same_k_points": {"sizes_of_spin_moments_μB": {"Ni": 1.11, "Pu": 1.2}, "net_spin_moment_μB_per_formula_unit": 2.0}, "list_of_orders_from_another_structure_or_filling": [{"order": "parallel spins (1.5 μB on Ni)", "energy_meV_per_magnetic_atom": 0}, {"order": "spins opposed in 1/3 of the Ni–Pu pairs at 4.02 Å (1.5 μB on Ni)", "energy_meV_per_magnetic_atom": 7.3}, {"order": "spins opposed in 2/3 of the Ni–Pu pairs at 4.02 Å (1.5 μB on Ni)", "energy_meV_per_magnetic_atom": 9.1}, {"order": "Ni opposed to Pu (spins opposed in all of the Ni–Pu pairs at 4.02 Å) (1.5 μB on Ni)", "energy_meV_per_magnetic_atom": 14.5}]}, "ground_state": {"method": "r²SCAN+U", "program": "dft", "energy_above_hull_meV_per_atom": 76}, "notes_on_the_results": {"notes": ["By their coarse meshes of k-points, the list's energies can be several meV off.", "The runs in the list of orders had another structure, spin state or filling of the orbitals than the ground state, so their energies don't measure the coupling of its spins.", "The crystal's relaxation began in space group Fm-3m with 10 atoms in the primitive cell, and didn't keep that symmetry.", "The pairs that O bridges at over 140° are Ni–O–Pu at 3.95 Å (180°) and 4.14 Å (180°).", "This is the lowest state found from 14 collinear starts. The list's distances and energies, per Ni or Pu atom, are from rougher runs with fewer k-points, on the structure to which parallel spins first relaxed. With the two compared states relaxed and with the full k-points, the best other state (spins opposed in 2/3 of the pairs at 4.02 Å) lies 3.0 meV per Ni or Pu atom higher. The list leaves out further states, from +59 up.", "Parallel spins gain 36 meV per Ni or Pu atom on leaving the crystal's symmetry, under which the electrons share a degenerate level's orbitals equally. That comes from filling some of those orbitals rather than others, together with the distortion, and mostly from the filling if the atoms hardly move.", "The electrons with a U may settle in several states, and this is the lowest that a search found in this cell. The orbitals with a U have less symmetry than the starting structure, and the atoms were free to follow."]}}